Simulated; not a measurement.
{"series": "Permittivity and gap: perovskite ATiO₃ with 2 K for A and 1 O vacancy in 8 formula units, in the lowest arrangement found, stress-free", "what_changes": "A", "about": "These values are gathered from the members' own records, and the series may have further members that aren't given here. A pair of members is compared in the methods that have both. The methods disagree on it if two put it in opposite orders, each by more than any stated margin, and it's otherwise too close to tell if one is within that margin. Signs are counted likewise. A percentage is null where the mean size is within the margin. Agreement between methods doesn't show that they're right.", "quantities": [{"quantity": "1000 over the mean static permittivity", "methods_and_checks": [{"for": ["Ba"], "about": "DFT in VASP at 0 K, in small ordered cells, from structures that the learned potential PET-MAD proposed. Each functional has its own relaxations. A ferroelectric cell's permittivity is that of one frozen domain. So a dopant or strain that makes it more polar can lower it here, and yet raise it at room temperature, by bringing the Curie point nearer. No such permittivity has a check against measurements. Of the checks against measurements that bear on such cells, r²SCAN+rVV10 passed 2 and missed 3, as the members' records say. It missed the check of changes with doping and alloying. A doped cell is one arrangement in one shape of cell, either of which can decide the sign of a change."}, {"for": ["Ca"], "about": "DFT in VASP at 0 K, in small ordered cells, from structures that the learned potential PET-MAD proposed. Each functional has its own relaxations. A ferroelectric cell's permittivity is that of one frozen domain. So a dopant or strain that makes it more polar can lower it here, and yet raise it at room temperature, by bringing the Curie point nearer. No such permittivity has a check against measurements. Of the checks against measurements that bear on such cells, r²SCAN+rVV10 passed 2 and missed 3, as the members' records say. It missed the check of changes with doping and alloying. A doped cell is one arrangement in one shape of cell, either of which can decide the sign of a change. Undoped CaTiO₃'s permittivity in r²SCAN+rVV10 is about 290 to 590 along its axes, against a measured 170 at room temperature (quoted by Železný and others)."}], "members": [{"member": "Ba", "note": "As the cell repeats, its added K atoms form endless rows of sites under 4 Å apart. By formal charges, its ions' shifts give a polarisation in µC/cm² of 22.4 in r²SCAN+rVV10, 22.1 in PBEsol and 17.6 in the LDA. Its own record lists a doubt.", "r²SCAN+rVV10": 23.9, "PBEsol": 21.7, "LDA": 15.5}, {"member": "Ca", "note": "As the cell repeats, its added K atoms form endless rows of sites under 4 Å apart. By formal charges, its ions' shifts give a polarisation in µC/cm² of 11.2 in r²SCAN+rVV10, 14.3 in PBEsol and 10.4 in the LDA. Its own record lists a doubt.", "r²SCAN+rVV10": 4.1, "PBEsol": 3.4, "LDA": 8.7}], "agreement": {"margin": 0.4, "all methods": {"on_each_member's_sign": {"agree": 2, "disagree": 0}, "on_each_pair's_order": {"agree": 1, "disagree": 0}}, "PBEsol against r²SCAN+rVV10": {"on_each_member's_sign": {"agree": 2, "disagree": 0}, "on_each_pair's_order": {"agree": 1, "disagree": 0}, "mean_difference": -1.45, "mean_absolute_difference_as_percent_of_the_mean_size": 10.4, "mean_absolute_difference_in_changes_between_members_as_percent_of_their_mean_size": 7.6}, "LDA against r²SCAN+rVV10": {"on_each_member's_sign": {"agree": 2, "disagree": 0}, "on_each_pair's_order": {"agree": 1, "disagree": 0}, "mean_difference": -1.9, "mean_absolute_difference_as_percent_of_the_mean_size": 46.4, "mean_absolute_difference_in_changes_between_members_as_percent_of_their_mean_size": 65.7}}}, {"quantity": "the permittivity between fields of ±1 MV/cm along the most polarisable axis", "methods_and_checks": ["DFT in VASP at 0 K, in small ordered cells, from structures that the learned potential PET-MAD proposed. Each functional has its own relaxations. Of the checks against measurements that bear on such cells, r²SCAN+rVV10 passed none and missed 1, as the members' records say. A doped cell is one arrangement in one shape of cell, either of which can decide the sign of a change."], "members": [{"member": "Ba", "note": "As the cell repeats, its added K atoms form endless rows of sites under 4 Å apart. Its own record lists a doubt.", "r²SCAN+rVV10": 58.9, "PBEsol": 139.0, "LDA": 187.0}, {"member": "Ca", "note": "As the cell repeats, its added K atoms form endless rows of sites under 4 Å apart. Its own record lists a doubt.", "r²SCAN+rVV10": 156.0, "PBEsol": 160.0, "LDA": 119.0}], "agreement": {"margin": 3.6, "all methods": {"on_each_member's_sign": {"agree": 2, "disagree": 0}, "on_each_pair's_order": {"agree": 0, "disagree": 1}}, "PBEsol against r²SCAN+rVV10": {"on_each_member's_sign": {"agree": 2, "disagree": 0}, "on_each_pair's_order": {"agree": 1, "disagree": 0}, "mean_difference": 42.0, "mean_absolute_difference_as_percent_of_the_mean_size": 39.1, "mean_absolute_difference_in_changes_between_members_as_percent_of_their_mean_size": 78.4}, "LDA against r²SCAN+rVV10": {"on_each_member's_sign": {"agree": 2, "disagree": 0}, "on_each_pair's_order": {"agree": 0, "disagree": 1}, "mean_difference": 45.5, "mean_absolute_difference_as_percent_of_the_mean_size": 76.8, "mean_absolute_difference_in_changes_between_members_as_percent_of_their_mean_size": 170.0}}}, {"quantity": "the gap, in eV", "methods_and_checks": ["DFT in VASP at 0 K, in small ordered cells, from structures that the learned potential PET-MAD proposed. Each functional has its own relaxations, but for the hybrids and any G₀W₀, which are on the r²SCAN+rVV10 structures. Of the checks against measurements that bear on such cells, HSE06 passed 1 and missed none, as the members' records say. A doped cell is one arrangement in one shape of cell, either of which can decide the sign of a change."], "members": [{"member": "Ba", "note": "As the cell repeats, its added K atoms form endless rows of sites under 4 Å apart. Its own record lists a doubt.", "r²SCAN+rVV10": 2.61, "PBEsol": 2.22, "LDA": 2.07, "HSE06": 3.74, "dielectric-dependent hybrid": 3.84}, {"member": "Ca", "note": "As the cell repeats, its added K atoms form endless rows of sites under 4 Å apart. Its own record lists a doubt.", "r²SCAN+rVV10": 2.73, "PBEsol": 2.38, "LDA": 2.35, "HSE06": 3.89, "dielectric-dependent hybrid": 3.86}], "agreement": {"margin": 0.02, "all methods": {"on_each_member's_sign": {"agree": 2, "disagree": 0}, "on_each_pair's_order": {"agree": 0, "disagree": 0, "too_close_to_tell": 1}}, "PBEsol against r²SCAN+rVV10": {"on_each_member's_sign": {"agree": 2, "disagree": 0}, "on_each_pair's_order": {"agree": 1, "disagree": 0}, "mean_difference": -0.37, "mean_absolute_difference_as_percent_of_the_mean_size": 13.9, "mean_absolute_difference_in_changes_between_members_as_percent_of_their_mean_size": 33.3}, "LDA against r²SCAN+rVV10": {"on_each_member's_sign": {"agree": 2, "disagree": 0}, "on_each_pair's_order": {"agree": 1, "disagree": 0}, "mean_difference": -0.46, "mean_absolute_difference_as_percent_of_the_mean_size": 17.2, "mean_absolute_difference_in_changes_between_members_as_percent_of_their_mean_size": 133.3}, "HSE06 against r²SCAN+rVV10": {"on_each_member's_sign": {"agree": 2, "disagree": 0}, "on_each_pair's_order": {"agree": 1, "disagree": 0}, "mean_difference": 1.15, "mean_absolute_difference_as_percent_of_the_mean_size": 42.9, "mean_absolute_difference_in_changes_between_members_as_percent_of_their_mean_size": 25.0}, "dielectric-dependent hybrid against r²SCAN+rVV10": {"on_each_member's_sign": {"agree": 2, "disagree": 0}, "on_each_pair's_order": {"agree": 0, "disagree": 0, "too_close_to_tell": 1}, "mean_difference": 1.18, "mean_absolute_difference_as_percent_of_the_mean_size": 44.2, "mean_absolute_difference_in_changes_between_members_as_percent_of_their_mean_size": 83.3}}}]}